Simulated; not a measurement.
{"formula": "KZnAs", "space_group": "P6_3/mmc", "property": "lattice thermal conductivity", "of": {"temperature_K": 300}, "method": {"name": "the phonons' Boltzmann equation with three-phonon, four-phonon and isotope scattering, and wave-like tunnelling between branches, on forces from r²SCAN+rVV10", "program": "The DFT code, phono3py 4.13 and FourPhonon 1.3, with our own scripts for the force constants", "known_error": "In our test of r²SCAN near 300 K on 44 crystals that are bonded in three dimensions, it lay typically 13% above single crystals' measured values and 50% above polycrystals', and one in ten was off by a factor of 2."}, "notes": ["The conductivity is a mean over directions, for the perfect lattice as it is at 0 K, whether or not that survives to this temperature.", "The force constants were fitted to the forces in 92 randomly displaced supercells, with Born charges found by perturbation theory with r²SCAN.", "The strongest bonds set the cubic forces' share, which says little of a loosely held atom.", "The carriers' medians are weighted by the heat that each mode carries, and that of the free path needn't be the product of the other two. These medians follow whichever modes still carry the heat, so more scattering can raise them.", "The carriers' speed along a direction is only its part that way, and the figures that name no direction are of the mean.", "Branches are counted from the lowest at each wavevector.", "The phonons' mesh has 2,023 wavevectors, and a listed mode's share of the heat is that of all its equivalent wavevectors together. The modes nearest Γ also stand for the longer waves that the mesh misses, so their shares, and those of the lowest frequencies, depend on the mesh. The four-phonon rates are sampled at random, so the lifetime and share of a mode that is scattered mostly that way can be far off.", "Tunnelling between branches is in the conductivity, and is left out of the shares of the heat and of the medians.", "The grains' walls are taken to scatter every phonon. The values by axis within one grain include tunnelling.", "Wavevectors q are in the reciprocal axes of the conventional cell."], "caution": "Some of these results are doubtful; see the notes after them.", "values": {"conductivity_W_per_m_K": 4.4, "conductivity_by_axis_W_per_m_K": {"a": 5.8, "b": 5.8, "c": 1.6}, "isotopically_pure_conductivity_W_per_m_K": 4.5, "conductivity_in_100_nm_grains_W_per_m_K": 3.1, "conductivity_by_axis_within_one_100_nm_grain_W_per_m_K": {"a": 4.0, "b": 4.0, "c": 1.1}, "frequency_below_which_heat_is_carried_in_100_nm_grains_cm-1": {"50%": 76, "90%": 159}, "percent_of_heat_by_the_lowest_three_branches_in_100_nm_grains": 39, "lattice_thermal_diffusivity_mm2_per_s": 2.8, "isochoric_heat_capacity_MJ_per_m3_K": 1.54, "heat_carriers": {"median_free_path_nm": 27, "median_speed_km_per_s": 2.6, "median_lifetime_ps": 9.5, "percent_of_heat_capacity_that_carries_half_the_heat": 1.7}, "heat_carriers_along_the_best_direction": {"median_speed_km_per_s": 2.2, "median_lifetime_ps": 9.2, "percent_of_heat_capacity_that_carries_half_the_heat": 1.1}, "heat_carriers_along_the_worst_direction": {"median_speed_km_per_s": 1.5, "median_lifetime_ps": 10, "percent_of_heat_capacity_that_carries_half_the_heat": 0.58}, "frequency_below_which_heat_is_carried_cm-1": {"50%": 66, "90%": 137}, "percent_of_heat_by_frequency_cm-1": {"0 to 20": 9, "20 to 40": 19, "40 to 60": 18, "60 to 80": 20, "80 to 100": 16, "100 to 120": 5, "120 to 140": 3, "140 to 160": 3, "160 to 180": 2, "over 180": 5}, "percent_of_heat_by_branch": {"1": 7, "2": 17, "3": 27, "4": 10, "5": 15, "6": 6, "7 to 18": 18}, "modes_that_carry_the_most_heat": [{"branch": 3, "at": "q = (1/17, 0, 0)", "equivalent_wavevectors": 6, "frequency_cm-1": 29, "speed_km_per_s": 5.4, "lifetime_ps": 65, "percent_of_heat": 6.3}, {"branch": 2, "at": "q = (1/17, 0, 0)", "equivalent_wavevectors": 6, "frequency_cm-1": 17, "speed_km_per_s": 3.1, "lifetime_ps": 120, "percent_of_heat": 3.8}, {"branch": 3, "at": "q = (1/17, 0, 1/7)", "equivalent_wavevectors": 12, "frequency_cm-1": 32, "speed_km_per_s": 5.0, "lifetime_ps": 25, "percent_of_heat": 3.5}, {"branch": 5, "at": "q = (2/17, 1/17, 1/7)", "equivalent_wavevectors": 24, "frequency_cm-1": 74, "speed_km_per_s": 4.5, "lifetime_ps": 15, "percent_of_heat": 2.5}, {"branch": 3, "at": "q = (1/17, 1/17, 1/7)", "equivalent_wavevectors": 12, "frequency_cm-1": 51, "speed_km_per_s": 4.9, "lifetime_ps": 21, "percent_of_heat": 2.3}, {"branch": 5, "at": "q = (2/17, 1/17, 2/7)", "equivalent_wavevectors": 24, "frequency_cm-1": 76, "speed_km_per_s": 4.2, "lifetime_ps": 13, "percent_of_heat": 1.9}, {"branch": 3, "at": "q = (1/17, 1/17, 0)", "equivalent_wavevectors": 6, "frequency_cm-1": 50, "speed_km_per_s": 5.0, "lifetime_ps": 28, "percent_of_heat": 1.8}, {"branch": 3, "at": "q = (0, 0, 1/7)", "equivalent_wavevectors": 2, "frequency_cm-1": 16, "speed_km_per_s": 3.4, "lifetime_ps": 130, "percent_of_heat": 1.6}], "heat_capacity_weighted_anharmonic_linewidth_percent_of_frequency": 2.1, "cubic_forces_at_classical_thermal_displacements_percent_of_harmonic": 21, "four_phonon_percent_of_heat_carrying_phonons_scattering": 15, "tunnelling_percent_of_conductivity": 2}, "structure": {"cell": {"a": 4.196, "c": 10.109}, "sites": [["K", "2a", 0, 0, 0], ["Zn", "2c", "1/3", "2/3", 0.25], ["As", "2d", "1/3", "2/3", 0.75]], "relaxed_in": "r²SCAN+rVV10", "starting_structure": "a measured one from the Crystallography Open Database"}, "ground_state": {"method": "r²SCAN+rVV10", "program": "dft", "energy_above_hull_meV_per_atom": 0, "magnetic_order": "none"}, "notes_on_the_results": {"notes": ["The conductivity would be 21% higher without four-phonon scattering, and 2% lower in the relaxation-time approximation.", "Our own correction for the longest sound waves, which phono3py's mesh samples poorly, gives 8% of the conductivity.", "By the fitted force constants, the lowest optical mode at Γ is 51 cm⁻¹, moving the atoms mostly perpendicular to c, with 52% of its kinetic energy on As and 48% on Zn; and the lowest mode of the waves that double the cell, at A, is 34 cm⁻¹, moving the atoms mostly perpendicular to c, with 45% of its kinetic energy on As, 40% on Zn and 15% on K. Under 40 cm⁻¹ the fit can be off by tens of cm⁻¹, and can hide a weak instability. A mode can be low because its atoms are heavy, so these shares needn't show which atom is held most loosely.", "A separate calculation of its harmonic spectrum, by frozen waves, found no imaginary mode at its own wavevectors.", "The remaining notes are on the crystal's structure and ground state.", "At its size, the gap in r²SCAN+rVV10 is typically 20 to 40% too narrow, by our tests, and can be under half the real one."]}, "run_times": {"this_property": ["Drawing of randomly displaced supercells: 1 s on 4 vCPUs (Intel Xeon).", "r²SCAN+rVV10 single point, 60 runs: from 6 s (30 atoms, 8 k-points) to 22 s (30 atoms, 36 k-points) on 16 vCPUs (AMD EPYC), summing to 9.5 min.", "r²SCAN+rVV10 single point, 36 runs: from 12 s (18 atoms, 16 k-points) to 26 s (24 atoms, 12 k-points) on 4 vCPUs (AMD EPYC), summing to 10 min.", "r²SCAN DFPT permittivity and Born charges with their ground state (6 atoms, 192 k-points, 500-point k-mesh for the density and further k-points of its own for the field's response): 2.4 min on 4 vCPUs (AMD EPYC).", "phono3py and FourPhonon, phonon Boltzmann transport with three-phonon scattering and randomly sampled four-phonon processes, after a fit of force constants to given forces (6 atoms, 2,023 three-phonon q-points): 2.5 min on 16 vCPUs (Intel Xeon).", "Together these used 4.0 vCPU-hours."]}}